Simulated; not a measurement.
{"material": "amorphous Sb₂₃As₁₇P₉Se₅₁", "nominal_atomic_percent": {"As": 17.0, "P": 9.0, "Sb": 23.0, "Se": 51.0}, "how_its_cells_were_made": "A learned potential (a NEP) cooled 6 melts of about 100 atoms (starting temperature 1200 K) at 0.7 K/ps, under 0.3 GPa, and another, PET-MAD, annealed them. VASP, in r²SCAN+rVV10 without spin, then relaxed each glass's atoms and volume at 0 K. The melts were cooled under a load, which was chosen to bring six trial glasses near their measured densities. So fast a quench leaves more disorder than a real glass has, and the composition may really crystallise or unmix.", "cell": "Number 4 of 6. One cell's values scatter about the glass's.", "atoms_in_the_cell": {"As": 17, "P": 9, "Sb": 24, "Se": 52}, "structure": {"method": "A learned potential's quench, last relaxed in r²SCAN+rVV10 by our DFT code.", "cubic_cell_side_angstrom": 14.324, "positions_angstrom": {"As": [[9.73, 8.07, 13.32], [13.31, 5.21, 2.38], [5.15, 4.92, 2.04], [14.07, 9.55, 1.66], [2.04, 2.92, 1.27], [14.3, 6.65, 9.19], [11.37, 9.77, 14.11], [1.03, 6.5, 3.05], [9.55, 4.32, 3.46], [3.72, 8.56, 8.87], [5.45, 5.82, 12.56], [11.79, 8.58, 1.92], [5.83, 10.22, 5.26], [2.48, 1.8, 5.36], [5.75, 14.3, 3.59], [1.15, 5.68, 5.39], [5.91, 8.01, 6.42]], "P": [[4.86, 3.63, 13.33], [12.48, 6.67, 0.69], [3.28, 6.54, 9.97], [1.0, 3.45, 4.5], [5.41, 5.97, 10.21], [0.64, 8.72, 3.7], [3.63, 4.42, 3.73], [3.46, 4.65, 0.43], [3.77, 14.23, 0.16]], "Sb": [[9.64, 7.37, 6.12], [8.39, 11.97, 13.35], [8.25, 3.85, 14.25], [9.55, 1.97, 6.47], [2.29, 9.72, 10.95], [14.05, 5.72, 11.79], [5.36, 0.21, 10.64], [13.57, 11.73, 9.1], [8.6, 11.74, 6.65], [2.22, 12.27, 1.26], [5.12, 7.7, 2.45], [0.02, 1.53, 7.9], [7.79, 3.21, 9.66], [12.35, 10.93, 5.69], [9.44, 7.65, 9.59], [1.85, 1.33, 13.42], [2.13, 10.96, 6.6], [11.05, 1.35, 0.22], [11.61, 4.05, 9.7], [9.27, 14.1, 2.92], [4.75, 10.06, 14.21], [9.12, 13.63, 9.89], [13.55, 12.0, 12.68], [0.21, 14.03, 3.96]], "Se": [[13.22, 10.0, 11.01], [5.35, 3.96, 9.17], [10.41, 12.98, 12.09], [1.94, 5.21, 8.78], [11.04, 2.38, 2.74], [7.57, 1.58, 3.78], [0.15, 13.54, 6.66], [3.41, 2.77, 11.83], [8.61, 0.52, 0.41], [7.34, 1.53, 11.63], [11.19, 1.72, 8.56], [2.0, 11.83, 9.15], [11.38, 8.28, 7.97], [7.02, 7.1, 4.45], [13.03, 11.94, 3.4], [14.31, 3.93, 0.5], [10.1, 11.44, 8.75], [13.7, 3.21, 11.14], [6.84, 12.39, 10.16], [10.26, 13.93, 5.79], [2.61, 13.0, 3.8], [7.33, 1.45, 7.74], [2.0, 8.45, 7.21], [7.83, 5.43, 12.19], [13.53, 2.62, 5.61], [11.15, 7.07, 11.58], [5.07, 1.17, 1.46], [2.33, 6.54, 12.03], [6.78, 8.63, 0.73], [9.93, 10.42, 4.84], [0.05, 7.77, 14.3], [4.1, 9.82, 3.65], [0.23, 13.86, 0.98], [4.66, 2.75, 4.87], [9.27, 5.71, 1.52], [9.09, 5.53, 7.97], [4.66, 11.56, 6.87], [4.82, 9.54, 11.65], [13.16, 5.03, 7.85], [8.41, 9.6, 12.01], [1.82, 11.97, 12.64], [3.12, 8.25, 0.73], [10.52, 3.37, 13.07], [11.19, 5.71, 4.5], [3.56, 6.05, 5.31], [13.43, 13.78, 10.65], [13.18, 8.48, 5.13], [7.63, 9.14, 7.68], [9.77, 11.09, 1.01], [2.57, 2.07, 7.7], [7.11, 12.48, 2.9], [5.07, 13.26, 12.93]]}}, "density": {"method": "The volume that VASP's r²SCAN+rVV10 gave after the learned potential's quench.", "known_error": "It was about 4% under the measured density in 32 chalcogenide glasses and films.", "g_per_cm3": 4.85}, "thermal_conductivity": {"method": "Calculated by the harmonic theory of Allen and Feldman, in r²SCAN+rVV10 without spin, by our plane-wave PAW DFT code. That relaxed the cell's atoms again at its volume, to 0.003 eV/Å, and found its force constants by perturbation theory, at 300 eV and Γ. They were interpolated to 4×4×4 wavevectors. The long-ranged forces of the Born charges are left out in this cell, where the filled and empty levels at that k-point, which may be a defect's, lie within 0.5 eV, and the levels there are smeared by 0.05 eV. A mode's diffusivity sums its couplings to the others by the heat flux, and we gave that sum's delta function a Gaussian's standard deviation of 0.37 meV, which is four spacings of the lower half of the modes. The modes have Bose–Einstein statistics, and the structure is frozen at every temperature. Anharmonicity, the long free paths of sound waves, any electrons' heat and a film's interfaces are left out.", "known_error": "It usually reads low, and it failed its check on changes. For about 35 chalcogenide glasses and films at room temperature, it gave a median of about 0.75 of the measured value, and 0.6 to 1.15 for eight in ten. Most bulk selenides read about 0.7, as did Ge₂Sb₂Te₅, the best-measured film, while one laboratory's films and two Te-rich glasses mostly read high. It followed the changes among bulk Ge–Ga–Se glasses, but among like tellurides it did worse than assuming none. Other temperatures are unchecked, and many such glasses soften or crystallise below 600 K.", "at_300_k_w_per_m_k": 0.152, "along_x_y_and_z_at_300_k_w_per_m_k": [0.135, 0.146, 0.177], "by_temperature_w_per_m_k": {"100 K": 0.139, "150 K": 0.147, "200 K": 0.15, "250 K": 0.152, "300 K": 0.152, "400 K": 0.153, "500 K": 0.154, "600 K": 0.154}}, "run_times": ["r²SCAN+rVV10 relaxation, perturbation theory and Allen–Feldman sums in our DFT code (102 atoms): 1,028 s on 16 vCPUs (AMD EPYC)."]}